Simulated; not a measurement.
{"formula": "Ca3Pt8Bi", "space_group": "R3m", "property": "plasma frequency and Fermi velocity", "method": {"name": "r²SCAN", "program": "The DFT code and BoltzTraP2 26.3.1", "known_error": "In our tests on 28 metals, its plasma frequencies missed the measured ones by 13% in the median and were mostly too high, most of all in the magnets Fe and FeSn, at 1.7 and 2.6 times the measured."}, "notes": ["BoltzTraP2 interpolated the bands from 98 irreducible k-points. The sums over the Fermi surface are at 300 K, without spin–orbit coupling. The plasma frequency is Drude's, unscreened. All electrons are taken to have one mean free path λ, which isn't calculated. Correlations that make electrons heavier are left out."], "values": {"plasma_frequency_eV": 3.28, "rms_fermi_velocity_1e5_m_per_s": 3.8, "resistivity_times_mean_free_path_1e-16_ohm_m2": 18.7, "lowest_plasma_frequency_eV": 2.78, "highest_plasma_frequency_eV": 3.5, "resistivity_times_mean_free_path_along_best_axis_1e-16_ohm_m2": 17.0, "resistivity_times_mean_free_path_along_worst_axis_1e-16_ohm_m2": 23.5}, "structure": {"cell": {"a": 5.423, "c": 26.603}, "sites": [["Ca", "3a", 0, 0, 0], ["Ca", "3a", 0, 0, 0.1278], ["Ca", "3a", 0, 0, 0.5079], ["Pt", "3a", 0, 0, 0.3133], ["Pt", "3a", 0, 0, 0.8144], ["Pt", "9b", 0.1652, 0.8348, 0.3995], ["Pt", "9b", 0.1666, 0.8334, 0.8963], ["Bi", "3a", 0, 0, 0.6382]], "relaxed_in": "r²SCAN", "starting_structure": "a calculated one from the Alexandria database"}, "ground_state": {"method": "r²SCAN", "program": "dft", "energy_above_hull_meV_per_atom": 35, "magnetic_order": "none"}, "notes_on_the_results": {"notes": ["The plasma frequency is 3.50 eV in the ab plane and 2.78 along c, with a root mean square of 3.28. On their own k-mesh, these sums have 0.54 states per eV and atom at the Fermi level.", "The resistivity times λ is 17.0 × 10⁻¹⁶ Ω m² in the ab plane and 23.5 along c, with a harmonic mean of 18.7."]}, "run_times": {"this_property": ["r²SCAN single point with band energies, 3 runs (12 atoms, 242 k-points): from 10 s (bands at 48 k-points) to 37 s (bands at 320 k-points) on 16 vCPUs (AMD EPYC), summing to 59 s.", "BoltzTraP2, band interpolation and Boltzmann transport, 2 runs (12 atoms, 6 bands): 2 s (48 irreducible k-points) and 3 s (98 irreducible k-points) on 4 vCPUs (AMD EPYC).", "Together these used 16 vCPU-minutes."]}}